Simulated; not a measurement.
{"formula": "YHfRhIr", "space_group": "F-43m", "property": "plasma frequency and Fermi velocity", "method": {"name": "r²SCAN", "program": "The DFT code and BoltzTraP2 26.3.1", "known_error": "In our tests on 28 metals, its plasma frequencies missed the measured ones by 13% in the median and were mostly too high, most of all in the magnets Fe and FeSn, at 1.7 and 2.6 times the measured."}, "notes": ["BoltzTraP2 interpolated the bands from 104 irreducible k-points. The sums over the Fermi surface are at 300 K, without spin–orbit coupling. The plasma frequency is Drude's, unscreened. All electrons are taken to have one mean free path λ, which isn't calculated. Correlations that make electrons heavier are left out."], "values": {"plasma_frequency_eV": 5.84, "rms_fermi_velocity_1e5_m_per_s": 6.28, "resistivity_times_mean_free_path_1e-16_ohm_m2": 9.77}, "structure": {"cell": {"a": 6.666}, "sites": [["Y", "4a", 0, 0, 0], ["Hf", "4b", 0.5, 0.5, 0.5], ["Rh", "4c", 0.25, 0.25, 0.25], ["Ir", "4d", 0.75, 0.75, 0.75]], "relaxed_in": "r²SCAN", "starting_structure": "a calculated one from the Alexandria database"}, "ground_state": {"method": "r²SCAN", "program": "dft", "energy_above_hull_meV_per_atom": 87, "magnetic_order": "none"}, "notes_on_the_results": {"notes": ["On their own k-mesh, these sums have 0.61 states per eV and atom at the Fermi level."]}, "run_times": {"this_property": ["r²SCAN single point with band energies, 3 runs (4 atoms, 9×9×9 k-mesh): from 9 s (bands at 45 k-points) to 24 s (bands at 320 k-points) on 4 vCPUs (AMD EPYC), summing to 44 s.", "BoltzTraP2, band interpolation and Boltzmann transport, 2 runs (4 atoms, 4 bands): 7 s (45 irreducible k-points) and 7 s (104 irreducible k-points) on 4 vCPUs (AMD EPYC).", "Together these used 3.9 vCPU-minutes."]}}